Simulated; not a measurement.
{"formula": "FeMoO4", "space_group": "P2/c", "property": "magnetic ordering temperature, exchange couplings and magnons", "method": {"name": "r²SCAN+U (U = 2.5 eV on Fe and 2.7 eV on Mo) fit to collinear orders' energies, with a classical Monte Carlo", "program": "The DFT code and UppASD 6.0.2", "known_error": "On oxides and fluorides with a U it was mostly too low, and came within a quarter of the measured ordering temperature for 7 of 9 in our first test but only 1 of 11 in a second, where it gave 0.1 to 2 times the measured one, and it was far too high for a ferromagnetic iodide."}, "notes": ["The couplings are from the energies of collinear orders, with the relaxed crystal held. 21 runs were made, in cells of up to 24 atoms. The k-meshes have 32 to 72 points.", "The magnons are from linear spin-wave theory without anisotropy.", "The Curie–Weiss temperature is much rougher than an ordering temperature, and can have the wrong sign where couplings compete.", "A coupling's neighbours are the number of such pairs that an atom of its first site has, on average.", "With the same couplings, quantum spins S would have mean-field and Curie–Weiss temperatures (S + 1)/S times as large as these classical ones.", "With a U the couplings and magnons may still be too strong. Classical spins order too low, which can hide that in the temperature.", "The remaining notes are on the crystal's structure and ground state.", "In our tests on oxides, the gap in r²SCAN with a U missed measured ones by 0.5 eV on average, and was about as often too wide as too narrow.", "r²SCAN+U can choose the wrong magnetic order, or give one to a crystal that really has none."], "structure": {"cell": {"a": 4.75, "b": 5.691, "c": 4.95, "beta": 90.42}, "sites": [["Fe", "2e", 0, 0.1768, 0.25], ["Mo", "2f", 0.5, 0.6863, 0.25], ["O", "4g", 0.2452, 0.1237, 0.8952], ["O", "4g", 0.2872, 0.3909, 0.437]], "relaxed_in": "r²SCAN+U (U = 2.5 eV on Fe and 2.7 eV on Mo)", "starting_structure": "a calculated one from the Materials Cloud three-dimensional crystals database, as copied in the data set Massive Atomic Diversity"}, "values": {"neel_temperature_K": 30, "mean_field_temperature_K": 45, "curie_weiss_temperature_K": -12, "model_keeps_the_order": true, "magnon_bandwidth_meV": 9.8, "fastest_magnon_speed_km_per_s": 2.9, "slowest_magnon_speed_km_per_s": 0.45, "mean_spins_with_what_they_induce_μB": {"Fe": 4.0}, "chief_couplings": [{"pair": "Fe–Fe", "distance_Å": 3.19, "neighbours": 2, "spins": "parallel", "J_meV": 2.96}, {"pair": "Fe–Fe", "distance_Å": 4.43, "neighbours": 2, "spins": "parallel", "J_meV": -0.15}, {"pair": "Fe–Fe", "distance_Å": 4.75, "neighbours": 2, "spins": "opposed", "J_meV": -0.36}, {"pair": "Fe–Fe", "distance_Å": 4.95, "neighbours": 2, "spins": "parallel", "J_meV": -0.74}, {"pair": "Fe–Fe", "distance_Å": 5.69, "neighbours": 2, "spins": "parallel", "J_meV": 0.1}, {"pair": "Fe–Fe", "distance_Å": 5.71, "neighbours": 2, "spins": "opposed", "J_meV": -1.73}, {"pair": "Fe–Fe", "distance_Å": 6.48, "neighbours": 2, "spins": "opposed", "J_meV": -1.22}, {"pair": "Fe–Fe", "distance_Å": 6.84, "neighbours": 2, "spins": "opposed", "J_meV": -0.05}, {"pair": "Fe–Fe", "distance_Å": 7.41, "neighbours": 4, "spins": "opposed", "J_meV": -0.15}]}, "measured": ["Measured on FeMoO4 (high-pressure modification (triclinically distorted NiWO4 type), P-1): Néel temperature 45 K (magnetic susceptibility and Mössbauer).", "Measured on FeMoO4 (II): Néel temperature 45 K."], "ground_state": {"method": "r²SCAN+U", "program": "dft", "energy_above_hull_meV_per_atom": 10, "magnetic_order": "antiferromagnetic"}, "notes_on_the_results": {"notes": ["They are fitted to E = −Σ J e·e over pairs of unit vectors, so a positive J favours parallel spins. There are 9 couplings, out to 7.4 Å, which take in those of longer bonds. The fit has no separate term for 3 bonds within that reach. The fit misses the energies by 0.02 meV per spin, where those energies span 12 meV per spin.", "All of one atom's couplings add up to: Fe +11.7 meV. In such a sum each counts as positive where it favours this order. In the model, parallel spins lie 7.3 meV per spin above this order, with the structure held.", "In the model this order is stable against every small turn, so no spiral, canting or other order lies lower."]}, "run_times": {"this_property": ["r²SCAN+U single point, 17 runs (spin-polarised): from 19 s (12 atoms, 72 k-points) to 3.3 min (24 atoms, 36 k-points) on 4 vCPUs, summing to 14 min.", "r²SCAN+U single point, 4 runs (24 atoms, spin-polarised): from 20 s (32 k-points) to 48 s (36 k-points) on 16 vCPUs, summing to 2.4 min.", "UppASD, classical Heisenberg Monte Carlo temperature scan with the model's ground state and spin waves (4 spins and 40 couplings per cell, supercells of some thousands of spins): 17 s on 16 vCPUs (AMD EPYC).", "Together these used 97 vCPU-minutes."]}}